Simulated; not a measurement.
{"formula": "ZrNb3Ga2C2", "space_group": "P3m1", "property": "relaxed structure and formation energy", "method": {"name": "r²SCAN", "program": "dft", "known_error": "On alloys and other crystals with few anions or none in our tests, it missed measured formation enthalpies by 0.05 eV per atom and volumes by 1.5% on average. Its competing phases and elements may have used any of our builds. Put on one zero, their energies agreed within 0.13 meV per atom in nine of ten, but about one magnetic run in fifty ended in another state."}, "notes": ["A learned potential took the relaxation's first steps, and DFT finished it. No distortion of lower symmetry was looked for, except any that an order of spins or orbitals brings, so the crystal may be unstable against one.", "The hull is built from a list of measured and predicted phases of these elements, in the same method. Most of those were relaxed by a learned potential and then loosely by DFT, which in a few left the potential's cell as it was.", "In our tests the cohesive energies of 22 transition metals missed by 0.4 eV per atom on average, and a compound carries its elements' errors in proportion.", "The states at the Fermi level are averaged over about 0.1 eV.", "A label such as Nb1 counts that element's sites, in the structure's order.", "The formation energy is relative to ω-Zr (lower in r²SCAN than its usual form), bcc Nb, α-Ga and graphite.", "Our list of phases has no other structure of this formula, so none was compared."], "values": {"formation_energy_eV_per_atom": -0.661, "energy_above_hull_meV_per_atom": 26, "cohesive_energy_eV_per_atom": 6.4, "band_gap_eV": 0.0, "states_at_fermi_level_per_eV_per_atom": 0.38, "unenhanced_sommerfeld_coefficient_mJ_per_K2_per_mol_of_atoms": 0.89, "density_g_per_cm3": 7.38, "volume_Å3_per_atom": 15.0, "magnetic_order": "none", "dimensions_of_bonding": 3, "is_polar": true, "nearest_neighbours_Å": {"Nb–C": 2.19, "Zr–C": 2.27, "Nb–Ga": 2.82}, "neighbours": {"Zr": "3 C at 2.27 Å, 3 Ga at 2.94 Å, 3 Nb at 3.13 Å and 6 Zr at 3.18 Å", "Nb1 and Nb2": "3 C at 2.19 to 2.20 Å, 3 Ga at 2.82 to 2.84 Å and 9 Nb at 3.03 to 3.18 Å", "Nb3": "3 C at 2.20 Å, 3 Ga at 2.83 Å, 3 Zr at 3.13 Å and 6 Nb at 3.18 Å", "Ga1": "6 Nb (3 at 2.82 and 3 at 2.83 Å) and 6 Ga at 3.18 Å [anticuboctahedron]", "Ga2": "3 Nb at 2.84 Å, 3 Zr at 2.94 Å and 6 Ga at 3.18 Å [anticuboctahedron]", "C1": "6 Nb (3 at 2.19 and 3 at 2.20 Å) [CNb₆ octahedron]", "C2": "3 Nb at 2.20 Å and 3 Zr at 2.27 Å [CNb₃Zr₃ octahedron]"}, "lowest_mixture_of_other_formulas": [{"formula": "Zr2Nb4Ga3C3", "space_group": "C2/c", "share_of_atoms": 0.75, "formation_energy_eV_per_atom": -0.715, "structure_is_from": "OQMD"}, {"formula": "Nb2GaC", "space_group": "P6_3/mmc", "share_of_atoms": 0.25, "formation_energy_eV_per_atom": -0.604, "structure_is_from": "the Materials Project"}], "energy_above_that_mixture_meV_per_atom": 26}, "structure": {"cell": {"a": 3.178, "c": 13.716}, "sites": [["Zr", "1a", 0, 0, 0], ["Nb", "1a", 0, 0, 0.3253], ["Nb", "1b", "1/3", "2/3", 0.5009], ["Nb", "1b", "1/3", "2/3", 0.8147], ["Ga", "1a", 0, 0, 0.6574], ["Ga", "1b", "1/3", "2/3", 0.1676], ["C", "1c", "2/3", "1/3", 0.4127], ["C", "1c", "2/3", "1/3", 0.9027]], "relaxed_in": "r²SCAN", "before_relaxation": {"source": "a calculated one from the Open Quantum Materials Database", "space_group": "P3m1", "cell": {"a": 3.192, "c": 13.819}, "sites": [["Zr", "1a", 0, 0, 0], ["Nb", "1a", 0, 0, 0.3248], ["Nb", "1b", "1/3", "2/3", 0.4995], ["Nb", "1b", "1/3", "2/3", 0.8155], ["Ga", "1a", 0, 0, 0.6571], ["Ga", "1b", "1/3", "2/3", 0.1667], ["C", "1c", "2/3", "1/3", 0.4118], ["C", "1c", "2/3", "1/3", 0.9034]]}}, "notes_on_the_results": {"notes": ["Through its 3 C, Zr shares edges with 3 Nb, and corners with 6 Zr (Zr–C–Zr 89°) and 3 Nb. Through their 3 C, Nb1 and Nb2 each share edges with 3 Nb, and corners with 9 Nb (Nb–C–Nb 93 to 180°). Through its 3 C, Nb3 shares edges with 3 Zr, and corners with 3 Zr and 6 Nb (Nb–C–Nb 93°). That count leaves out Ga.", "No lower state came from starting with parallel or opposed spins."]}, "run_times": {"relaxation_and_ground_state": ["The learned potential PET-MAD, first guess at the structure, which DFT may not use (8 atoms): 10 s on 4 vCPUs (AMD EPYC).", "r²SCAN single point, 8 runs: from 8 s (8 atoms, 288 k-points, light settings) to 26 s (16 atoms, 144 k-points, spin-polarised, light settings) on 4 vCPUs (AMD EPYC), summing to 2.0 min.", "r²SCAN single point, 2 runs (16 atoms, 144 k-points, spin-polarised, light settings): 16 s each on 16 vCPUs (AMD EPYC).", "r²SCAN relaxation (8 atoms, 432 k-points, 5 steps): 10 s on 16 vCPUs (AMD EPYC).", "r²SCAN single point with band energies (8 atoms, 432 k-points, bands at 192 k-points): 11 s on 16 vCPUs (AMD EPYC).", "Together these used 23 vCPU-minutes."]}}